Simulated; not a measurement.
{"formula": "Ba6Si2O", "space_group": "P2_1/c", "property": "orbital make-up of the electronic states", "method": {"name": "r²SCAN, with Löwdin's projections of the states", "program": "our DFT code", "known_error": "In our tests on 61 crystals, our DFT code and VASP agreed within 0.05 eV on a centre and 1 point on a share nine times in ten, but another choice of orbitals often changes a share by 10 to 60% of itself, and typically moves a centre by 0.1 eV, or by 0.3 for an early metal's d and 0.7 for a metal's p."}, "notes": ["Our DFT code projects the states on free atoms' orbitals, made orthogonal by Löwdin's method, and our own script averages over energy, so counts and shares are approximate.", "A shell's centre is the mean energy of the middle 80% of its filled states, over all its element's atoms, and its marks are the means around their 10% and 90% points. Its count includes its share of the bonds, so a formally empty shell has one too.", "What a shell has below the lowest energy that is counted, as in the 2s bands of N, O and F, is left out, so its count can be short.", "Energies are from the valence-band top, and states are counted down to −12 eV, or −17 for Ba 5p. A shell may have gaps between its marks, so its centre is a mean and needn't be a level. Weight in a distant band can pull a mark far out, and the centre too.", "The shares of the highest filled and the lowest empty state are means over any states that are degenerate with them. Those within 0.3 eV can differ, since a flatter band nearby can outweigh that state.", "The rest of the states lies in shells that aren't named, such as most elements' outer s, or in no orbital, as between the atoms. Most metals' empty p shells aren't projected on, so their neighbours' counts and shares take in part of that weight.", "The empty d shell of Ba is projected on for the shares, and not for the counts.", "The d shell of Ba is wide enough to take in part of the neighbours' states, so its weight in the filled states can be too high.", "These states are calculated without spin–orbit coupling, which would split Ba 5p."], "caution": "The crystal's structure or ground state is in some doubt; see the notes after the results.", "values": {"filled_shells": {"Ba 5p": {"electrons_per_atom": 5.9, "centre_eV": -14.38, "lower_mark_eV": -14.8, "upper_mark_eV": -14.1}, "Si 3p": {"electrons_per_atom": 4.2, "centre_eV": -1.31, "lower_mark_eV": -1.9, "upper_mark_eV": -0.8}, "O 2p": {"electrons_per_atom": 5.3, "centre_eV": -4.0, "lower_mark_eV": -4.1, "upper_mark_eV": -3.9}}, "shares_within_0.3_eV_of_the_valence_band_top_percent": {"Ba 5d": 66, "Si 3p": 6, "O 2p": 2, "the rest": 26}, "shares_within_0.3_eV_of_the_conduction_band_bottom_percent": {"Ba 5d": 83, "Si 3p": 5, "O 2p": 1, "the rest": 12}, "shares_of_the_highest_filled_state_percent": {"Ba 5d": 61, "O 2p": 6, "Si 3p": 5, "the rest": 28}, "shares_of_the_lowest_empty_state_percent": {"Ba 5d": 86, "Si 3p": 2, "the rest": 12}}, "structure": {"cell": {"a": 7.584, "b": 8.145, "c": 13.327, "beta": 124.56}, "sites": [["Ba", "4e", 0.1269, 0.1999, 0.4437], ["Ba", "4e", 0.2406, 0.6788, 0.4472], ["Ba", "4e", 0.3412, 0.0317, 0.2386], ["Si", "4e", 0.2249, 0.0735, 0.7498], ["O", "2a", 0, 0, 0]], "relaxed_in": "r²SCAN", "starting_structure": "a calculated one from the Alexandria database"}, "ground_state": {"method": "r²SCAN", "program": "our DFT code", "energy_above_hull_meV_per_atom": null, "magnetic_order": "none"}, "notes_on_the_results": {"notes": ["The highest energy at which Ba 5p holds most of the states is −14.05 eV, and the next band begins 7.05 eV above that.", "The remaining notes are on the crystal's structure and ground state.", "In r²SCAN, a gap as narrow as this crystal's is often half the real one, or less."]}, "run_times": {"this_property": ["Our DFT code, r²SCAN single point with density of states, 2 runs (18 atoms, 48 k-points, 280-point k-mesh for the density of states): 55 to 61 s each on 16 vCPUs (AMD EPYC).", "Of these, the runs added for the analysis of the shells (methods run: r²SCAN) used 15 vCPU-minutes.", "Of these, the runs added for the analysis of the band edges (methods run: r²SCAN) used 16 vCPU-minutes.", "A calculation may also rest on runs that weren't added for it."]}}